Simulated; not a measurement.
{"what": "The least recoil energy that knocks F off a surface, as in sputtering and in the ion step of plasma atomic layer etching", "surface": "bare Ge(100), with buckled dimers (p(2×2)), then modified (added HF: 1 in the cell, or 0.8 per nm²)", "kick": "It's given to the F atom, along the outward normal.", "series": "Other records change the material, its ending, the modifier, its coverage, the kicked atoms or the angle.", "method": "Born–Oppenheimer molecular dynamics in plane-wave PAW DFT, with r²SCAN in VASP, a cutoff of 400 eV and no dipole correction. It has a shifted 2×2 mesh, Gaussian smearing of 0.08 eV, whose free energy it follows, and the PAW files F, Ge and H.", "search": "The kicked atoms are given one common velocity, and the rest start still, at 0 K. Velocity Verlet moves them on VASP's forces, with no thermostat and a time step that keeps each move under about 0.1 Å. As bonds stretch, the electrons are solved again from spin-polarised starts, and a lower state is taken. A trial near the threshold then goes back to about where that state became the lower. The energy that it still gains is added to the outward motion of the kicked atoms and their ligands. A trial ends once the leading atom has turned back, or has come clear, with whatever it carries, by 2.5 Å more than the covalent radii's sum and at least 4 Å, or by 0.8 Å less once it's over the whole slab and pulled by under 0.2 eV/Å. One that does neither in 1.6 ps or 700 steps, or that nears the slab's next image, counts as not leaving. One that is clear counts as leaving if it has energy to spare. That is its kinetic energy along the normal, less the binding that remains and the numerical drift of the total energy, of which a hot molecule, or one with atoms that weren't kicked, is charged only its rise's share. The binding comes from the slab and the fragment calculated apart, each neutral and as it stands. Kicks are tried until one that takes it off and one that doesn't lie within 6%. That assumes that a stronger kick never does less, which can fail where the atom runs into others or can take them with it. Where that seemed likely, a weaker kick was tried too.", "limits": "This is one site and one direction, and counts only the first flight. What leaves is taken to be neutral, and the electrons stay in their lowest state that was found. Their total spin is free to change, which a real flight may be too quick for, and would then cost more. There are no vibrations, which would spread the threshold, and no spin–orbit coupling, which would lower it for a heavy open-shell atom. It isn't the ion energy at which sputtering begins, since an ion passes on only part of its energy, and that has to be turned outwards.", "check_against_measurements": "Three thresholds in r²SCAN were checked against electron-beam damage. A threshold's largest part is the energy to free an atom, which was checked by 24 elements' cohesive energies, without zero-point or spin–orbit terms. In r²SCAN those are a mean of 0.36 eV (6%) off, and the differences between elements 0.51 eV (25%), of which 94% have the right sign. The three thresholds meet the marks that were set beforehand, but those differences miss theirs, of 20%, so a comparison between elemental solids is rough. Its bonds to other elements weren't checked.", "slab": "FGe₅₆H₁₇, over 128 Å². The slab was cut from the bulk crystal, with 7 atomic layers and an H-capped back. The lowest 2 layers and their H are held. Of the surface before its modification: The p(2×2) buckling stands in for the real face's closely related c(4×2). The modified layer is the lowest, in r²SCAN+rVV10 in our DFT code, of those that learned potentials proposed after 4,814 trial structures. A plasma leaves a layer that is less ordered, and often thicker. Its lattice is r²SCAN+rVV10's, from our DFT code. Its free atoms were relaxed in r²SCAN in VASP, to a largest force of 0.03 eV/Å.", "threshold_in_r²SCAN": {"eV": 5.13, "between_eV": [4.966, 5.239], "found": "where the spare energy vanishes, by interpolation", "the_F_leaves_just_above_it_as": "F", "ratio_to_the_frozen_removal_energy": 1.05}, "doubts": ["Some of these results are doubtful; see the notes after them."], "the_kicked_atoms": {"about": "In r²SCAN, before the kick. Bonds are judged by distance, up to 1.25 times the covalent radii's sum, but none is counted between a compound's cations, and only one for an H on a non-metal. Bader's charges scatter by about 0.1 e between like atoms, and divide a bond between the host's own atoms unreliably.", "kicked_mass_Da": 19.0, "depth_of_the_F_under_the_highest_atom_Å": 0.0, "bonds_to_the_rest_Å": {"F–Ge": [1.78]}, "Bader_charges_e": {"the_kicked_F": -0.69, "mean_of_the_atoms_that_hold_it": {"Ge": 0.63}}, "the_slab's_gap_on_these_k_points_eV": 0.6}, "frozen_removal_energy": {"about": "The energy to take the kicked atoms far away with every atom frozen, theirs and the slab's, as single points on the r²SCAN structure. The slab and the free atoms are each neutral, and each the lowest that a few starting spins led to. The other methods start from r²SCAN's electronic states, and only rVV10 has long-range dispersion. Nothing relaxes, so it's more than a desorption energy.", "eV": {"r²SCAN": 4.87, "r²SCAN+rVV10": 4.9, "PBEsol": 5.24, "RPBE": 4.69, "HSE06": 4.74}, "the_methods": "agree that it costs energy", "spread_eV": 0.55, "spread_%_of_r²SCAN's": 11.2, "moments_in_r²SCAN_μB": {"free F": 1, "the slab that is left": 1.0}}, "trials_in_r²SCAN": [{"kick_eV": 4.966, "outcome": "F comes clear, but would fall back", "after_fs": 78, "steps_calculated": 55, "highest_rise_Å": 2.99, "kinetic_energy_along_the_normal_eV": 0.59, "binding_that_remains_eV": 0.75, "spare_eV": -0.18, "gained_by_changes_of_spin_state_eV": 0.03, "drift_of_the_total_energy_%_of_the_kick": 0.3}, {"kick_eV": 5.239, "outcome": "F leaves", "after_fs": 68, "steps_calculated": 48, "highest_rise_Å": 2.92, "kinetic_energy_along_the_normal_eV": 0.9, "binding_that_remains_eV": 0.76, "spare_eV": 0.13, "gained_by_changes_of_spin_state_eV": 0.04, "drift_of_the_total_energy_%_of_the_kick": 0.3}, {"kick_eV": 7.122, "outcome": "F leaves", "after_fs": 43, "steps_calculated": 34, "highest_rise_Å": 2.79, "kinetic_energy_along_the_normal_eV": 2.91, "binding_that_remains_eV": 0.76, "spare_eV": 2.12, "gained_by_changes_of_spin_state_eV": 0.02, "drift_of_the_total_energy_%_of_the_kick": 0.5}], "the_slowest_flight_that_left": {"about": "In r²SCAN, after the kick of 5.239 eV. The rise, the kinetic energy and the pull are along the normal, for the centre of mass of the kicked atoms with any ligands that hung on them, less any that have broken away. Their moment is that within the PAW spheres, which hold only part of it.", "columns": ["fs", "rise_Å", "kinetic_energy_eV", "the_cell's_potential_energy_eV", "pull_back_eV_per_Å", "moment_μB"], "rows": [[7.73, 0.53, 3.98, 1.26, 3.07, 0.0], [16.61, 1.04, 2.6, 2.55, 2.28, 0.0], [27.11, 1.53, 1.69, 3.4, 1.52, 0.0], [40.61, 2.04, 1.24, 3.84, 0.63, 0.44], [55.61, 2.55, 1.0, 4.1, 0.34, 0.49]], "hardest_pull_eV_per_Å": 3.09, "at_a_rise_of_Å": 0.45, "as_F_comes_clear": {"angle_from_the_normal_deg": 14, "kinetic_energy_of_its_sideways_motion_eV": 0.05, "kinetic_energy_of_the_slab_eV": 0.1, "largest_move_of_an_atom_of_the_slab_Å": 0.31}}, "least_energy_of_a_particle_that_could_give_the_kick": {"about": "By the kinematics of one elastic head-on collision, from the r²SCAN threshold. They hold only for one direct hit from behind the atom, as by an electron that has crossed a thin foil, and aren't thresholds for a plasma's ions.", "an_ion_eV": {"He": 8.92, "Ne": 5.13, "Ar": 5.87, "Kr": 8.51, "Xe": 11.6}, "an_electron_keV": 42.6}, "tests_of_the_method": {"The frozen removal energy in r²SCAN on a Γ-centred 3×3 mesh": {"eV": 4.87, "difference_eV": 0.0, "difference_%": 0.0}}, "structure": {"about": "In Å, with atoms counted from 0.", "cell": [[11.313, 0.0, 0.0], [0.0, 11.313, 0.0], [0.0, 0.0, 24.8]], "symbols": ["Ge", "Ge", "Ge", "Ge", "Ge", "Ge", "Ge", "Ge", "Ge", "Ge", "Ge", "Ge", "Ge", "Ge", "Ge", "Ge", "H", "H", "H", "H", "H", "H", "H", "H", "H", "H", "H", "H", "H", "H", "H", "H", "Ge", "Ge", "Ge", "Ge", "Ge", "Ge", "Ge", "Ge", "Ge", "Ge", "Ge", "Ge", "Ge", "Ge", "Ge", "Ge", "Ge", "Ge", "Ge", "Ge", "Ge", "Ge", "Ge", "Ge", "Ge", "Ge", "Ge", "Ge", "Ge", "Ge", "Ge", "Ge", "Ge", "Ge", "Ge", "Ge", "Ge", "Ge", "Ge", "Ge", "H", "F"], "positions": [[8.485, 5.657, 2.938], [0.0, 8.485, 2.938], [8.485, 0.0, 2.938], [0.0, 2.828, 2.938], [2.828, 5.657, 2.938], [5.657, 8.485, 2.938], [2.828, 0.0, 2.938], [5.657, 2.828, 2.938], [9.899, 4.243, 4.352], [1.414, 7.071, 4.352], [9.899, 9.899, 4.352], [1.414, 1.414, 4.352], [4.243, 4.243, 4.352], [7.071, 7.071, 4.352], [4.243, 9.899, 4.352], [7.071, 1.414, 4.352], [7.63, 4.815, 2.007], [9.34, 6.498, 2.007], [0.842, 9.34, 2.007], [10.472, 7.63, 2.007], [7.648, 10.459, 2.0], [9.322, 0.855, 2.0], [10.459, 1.992, 2.0], [0.855, 3.665, 2.0], [1.992, 4.802, 2.0], [3.665, 6.511, 2.0], [4.802, 7.648, 2.0], [6.511, 9.322, 2.0], [1.974, 10.472, 2.007], [3.683, 0.842, 2.007], [4.815, 1.974, 2.007], [6.498, 3.683, 2.007], [0.012, 5.642, 5.765], [2.862, 8.452, 5.768], [11.299, 0.015, 5.77], [2.793, 2.862, 5.767], [5.648, 5.665, 5.772], [8.451, 8.521, 5.767], [5.671, 11.301, 5.765], [8.527, 2.787, 5.773], [1.389, 4.246, 7.271], [4.255, 7.059, 7.273], [1.427, 9.886, 7.102], [4.227, 1.423, 7.098], [7.093, 4.221, 7.109], [9.89, 7.086, 7.098], [7.067, 9.925, 7.271], [9.915, 1.399, 7.291], [2.837, 5.635, 8.723], [5.678, 8.476, 8.724], [2.802, 0.03, 8.484], [5.647, 2.827, 8.499], [8.487, 5.666, 8.5], [11.282, 8.511, 8.482], [8.49, -0.012, 8.762], [0.012, 2.823, 8.763], [4.209, 4.089, 10.104], [7.224, 7.104, 10.105], [4.188, 9.961, 10.038], [7.113, 1.578, 10.097], [9.736, 4.2, 10.098], [1.351, 7.126, 10.034], [9.904, 9.753, 10.094], [1.561, 1.409, 10.094], [6.351, 4.963, 10.889], [8.893, 8.1, 11.727], [4.958, 0.789, 10.914], [8.043, 3.27, 11.719], [10.525, 6.356, 10.914], [2.206, 9.103, 11.23], [0.44, 10.873, 11.264], [3.213, 2.42, 11.726], [0.156, 11.158, 12.756], [2.642, 8.644, 12.893]], "held_atoms": [0, 1, 2, 3, 4, 5, 6, 7, 8, 9, 10, 11, 12, 13, 14, 15, 16, 17, 18, 19, 20, 21, 22, 23, 24, 25, 26, 27, 28, 29, 30, 31], "kicked_atoms": [73], "direction_of_the_kick": [0, 0, 1], "moves_of_over_0.2_Å_by_the_end_of_the_trial_at_5.239_eV": {"Ge 69": [0.05, -0.05, 0.3], "F 73": [-0.27, 0.31, 2.92]}}, "notes_on_the_results": {"doubts": ["At 4.966 eV much binding remained where the trajectory stopped, 0.75 eV (15% of the kick). That usually means that the fragment still shares charge with the slab, which r²SCAN exaggerates. Any further loss to the slab is neglected."]}, "run_times": ["r²SCAN relaxation in VASP (74 atoms): 670 s on 32 vCPUs (AMD EPYC).", "single point in VASP (r²SCAN), 7 runs (73 to 74 atoms): 91 to 379 s each on 32 vCPUs (AMD EPYC, Intel Xeon).", "single points of a free atom or molecule in VASP, in several spin states (r²SCAN) (1 atoms): 45 s on 16 vCPUs (AMD EPYC).", "a leg of a r²SCAN trajectory in VASP, 5 runs (74 atoms): 1,228 to 4,650 s each on 32 vCPUs (AMD EPYC, Intel Xeon).", "single points in VASP (r²SCAN, r²SCAN+rVV10, PBEsol, RPBE), 2 runs (73 to 74 atoms): 199 to 432 s each on 32 vCPUs (Intel Xeon).", "single points of a free atom or molecule in VASP, in several spin states (r²SCAN, r²SCAN+rVV10, PBEsol, RPBE) (1 atoms): 59 s on 16 vCPUs (AMD EPYC).", "r²SCAN single point in VASP, with Bader's charges by critic2 (74 atoms): 117 s on 32 vCPUs (AMD EPYC).", "single points in VASP (r²SCAN, HSE06), 2 runs (73 to 74 atoms): 725 to 1,467 s each on 32 vCPUs (AMD EPYC).", "single points of a free atom or molecule in VASP, in several spin states (r²SCAN, HSE06) (1 atoms): 47 s on 16 vCPUs (AMD EPYC)."]}